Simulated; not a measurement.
{"formula": "TlBr", "space_group": "Pm-3m", "property": "relaxed structure and ground state", "method": {"name": "PBEsol", "program": "dft", "in_general": "The crystal is relaxed with density functional theory in a plane-wave PAW code, using PBEsol, a GGA functional, with spin. DFT starts from a learned potential's guess (PET-MAD or PET-OMat) where that lies near the starting structure, and from the starting structure too where the guess goes far. A few collinear magnetic orders are tried wherever a moment survives, and the relaxation keeps the starting symmetry unless such an order lowers it. All this is at 0 K, for perfectly ordered crystals, without zero-point energy, spin–orbit coupling, a Hubbard U or long-range dispersion forces.", "caveats": ["Spin–orbit coupling, which is left out, may narrow this gap. In our tests on 202 insulators with thallium, pooled over methods from PBE and r²SCAN to hybrids and G₀W₀, it took 0.15 eV off the gap in the median, and up to 1.0."]}, "structure": {"cell": {"a": 3.914}, "sites": [["Tl", "1a", 0, 0, 0], ["Br", "1b", 0.5, 0.5, 0.5]], "relaxed_in": "PBEsol", "starting_structure": "a measured one from the Crystallography Open Database", "before_relaxation": {"space_group": "Pm-3m", "cell": {"a": 3.98}, "sites": [["Tl", "1a", 0, 0, 0], ["Br", "1b", 0.5, 0.5, 0.5]]}}, "values": {"volume_Å3_per_atom": 29.99, "density_g_per_cm3": 7.87, "formation_energy_eV_per_atom": -0.774, "band_gap_eV": 1.58, "least_direct_gap_eV": 1.58, "magnetic_order": "none"}, "measured": ["Measured at an unlisted temperature: a = 3.980 Å (Wyckoff, Crystal Structures, volume 1, 1963; COD 9008825). The relaxed volume is 4.9% smaller."], "notes_on_the_results": {"notes": ["Relaxed TlBr: space group Pm-3m, 2 atoms in the primitive cell, 29.99 Å³ per atom, 7.87 g/cm³", "Neighbours: Tl has 8 Br at 3.39 Å [TlBr₈ cube]. Br has 8 Tl at 3.39 Å. The shortest Tl–Tl distance is 3.91 Å.", "Formation energy: −0.774 eV per atom, from hcp Tl (space group P6_3/mmc) and solid Br₂ (space group Cmce).", "Magnetism: no moments survive from a start with parallel spins.", "Band gap (PBEsol): 1.58 eV, direct, at X. Spin–orbit coupling, which is left out, may narrow this gap. In our tests on 202 insulators with thallium, pooled over methods from PBE and r²SCAN to hybrids and G₀W₀, it took 0.15 eV off the gap in the median, and up to 1.0."]}, "run_times": {"this_calculation": ["PBEsol single point (2 atoms, 128 k-points, spin-polarised): 1 s on 4 vCPUs (Intel Xeon).", "PBEsol relaxation, 2 runs (2 atoms): 2 s (128 k-points, 6 steps) and 2 s (686 k-points, 4 steps) on 4 vCPUs (Intel Xeon).", "PBEsol single point with band energies, 2 runs (2 atoms, 128 k-points): 1 s (bands at 45 k-points) and 1 s (bands at 6 k-points) on 4 vCPUs (Intel Xeon).", "Together these used 28 vCPU-seconds."]}}